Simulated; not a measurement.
{"formula": "WMo2Br12", "space_group": "P-31m", "property": "band gap", "method": {"name": "HSE06, without phonons or spin–orbit coupling", "program": "dft", "known_error": "In our one test on a magnet of a 4d or 5d metal HSE06's gap was about 2 eV wider than the measured one, and in 44 magnetic insulators of 3d metals it missed by 0.7 eV on average."}, "notes": ["Spin–orbit coupling, which is left out, may change this gap.", "An atomic sphere holds only a third to three quarters of a 4d or 5d ion's spin.", "The remaining notes are on the crystal's structure and ground state.", "r²SCAN+U+rVV10 can choose the wrong magnetic order, or give one to a crystal that really has none."], "caution": "The crystal's structure or ground state is in some doubt; see the notes after the results.", "values": {"band_gap_eV": 1.29, "gap_type": "direct", "valence_top_at": "M", "conduction_bottom_at": "M", "least_direct_gap_eV": 1.29, "band_gap_with_spin_orbit_eV": null, "sizes_of_the_largest_moments_within_atomic_spheres_μB": {"Mo": 2.21}}, "structure": {"cell": {"a": 6.486, "c": 12.058}, "sites": [["W", "1a", 0, 0, 0], ["Mo", "2d", "1/3", "2/3", 0.5], ["Br", "6k", 0.3104, 0, 0.1174], ["Br", "6k", 0.342, 0, 0.6262]], "relaxed_in": "r²SCAN+U+rVV10 (U = 3 eV on W and 2.7 eV on Mo)", "starting_structure": "a calculated one, made by putting other elements into a structure from the Materials Project or the Crystallography Open Database and relaxing it with the learned potential PET-OMat"}, "ground_state": {"method": "r²SCAN+U+rVV10", "program": "dft", "energy_above_hull_meV_per_atom": 2, "band_gap_eV": 1.28, "band_gap_with_spin_orbit_eV": 1.15, "magnetic_order": "antiferromagnetic"}, "notes_on_the_results": {"notes": ["HSE06 with spin–orbit coupling isn't set up here for magnets. The change that the coupling makes in r²SCAN+U+rVV10 would leave a gap of 1.17 eV, but what it does to this partly filled shell there needn't hold in HSE06.", "The remaining notes are on the crystal's structure and ground state.", "A U works against bonds between atoms of Mo or W, and favours moments in their place. In this crystal, atoms of Mo or W have moments, and their polyhedra share edges or faces. Not all such neighbours really bond. But if these do, their moments, their couplings and the gap may be false, and a form with shorter bonds may be more stable.", "The gap in r²SCAN+U+rVV10 may be too narrow, but a U on Mo or W can also open a gap in a crystal that is really a metal."]}, "run_times": {"this_property": ["HSE06 single point with band energies (15 atoms, 32 k-points, bands at 2 k-points, spin-polarised): 2.6 min on 16 vCPUs (Intel Xeon).", "PBEsol+U single point (15 atoms, 12 k-points, spin-polarised): 15 s on 4 vCPUs (Intel Xeon).", "HSE06 single point (15 atoms, 32 k-points, spin-polarised): 56 s on 16 vCPUs (Intel Xeon).", "Together these used 58 vCPU-minutes."]}}